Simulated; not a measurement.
{"material": "amorphous SiO₂/largely crystalline HfO₂ with an oxide layer of 50% Sc and 50% Sr", "family": "dipole layers between amorphous silica and largely crystalline hafnia", "design": {"dopant": "Sr", "codopant": "Sc", "share": 50}, "added_cations_1e14_per_cm2": {"Sc": 3.63, "Sr": 3.63}, "method": "Learned potentials made this structure. NEP89 quenched the two films, and PET-MAD relaxed them, and then, with every mass set to 25 u, melted the middle of the stack at 5000 K, held it at 3200 K for 4.5 ps, cooled it to 1400 K in 9 ps and then to 100 K, and relaxed it. r²SCAN at 500 eV (PAW, Γ point, dipole correction) then relaxed it for up to 12 steps, towards 0.12 eV/Å. Atoms tagged 0 stayed where the potentials put them, and those tagged 2 moved as one body. The undoped stacks' and crystalline oxides' values were calculated beforehand in the DFT code, with the same PAW files. A threshold shift is the vacuum step of a blank, which is the same stack with a layer of HfO₂, less this stack's.", "check_against_measurements": "This method missed its check: for six elements, differences between mean shifts were 0.32 V off, where 0.25 was allowed and predicting no change gives 0.44. That supports a large change's direction, and not its size. The other quantities are unchecked. Measured with Sc alone, in other stacks: −0.05 V for a whole film of its oxide, with fixed charge taken out (Adachi et al., ECS Transactions 11(4), 157, 2007). Measured with Sr alone, in other stacks: the most negative of five caps of unknown dose (Kirsch et al., Applied Physics Letters, 2008), whose shifts were 0.25 to 0.6 V in size (Sivasubramani et al., VLSI Symposium 2007).", "limits": "There is no silicon channel, gate metal or fixed charge, and the layer was put at the interface by hand. The potentials have no explicit long-range electrostatics. PET-MAD's energies favour large dipoles more than r²SCAN's do, so it probably exaggerates differences between layers. The slab's free faces can set its gap. The melt's height is fixed by an assumed volume for each oxide, which the added thickness mostly repeats.", "note": "This is one small glass. Its step scatters from glass to glass by 0.6 to 1.2 V, depending on the layer, so only the mean of many is a prediction. A state's shares are as the DFT code divides it among the atoms, and another division would give other shares.", "zero_of_the_shifts": "The blank only adds HfO₂ to HfO₂, which should shift nothing, yet its vacuum step lies 0.26 ± 0.05 V from that of the stack with no layer, for an unknown cause. So the zero of these shifts is unsure by about that much, and those from the blank were mostly more negative than the measured ones.", "threshold_shift_of_all_cells_V": {"mean": -0.715, "standard_error": 0.079, "cells": 128, "mean_from_the_stack_with_no_layer": -0.45}, "r2SCAN": {"vacuum_step_hafnia_less_silica_eV": -0.102, "slab_gap_eV": 3.964, "highest_filled_state_shares": {"O": 0.96, "Si": 0.0, "Hf": 0.04, "Sr": 0.0, "Sc": 0.0}, "lowest_empty_state_shares": {"O": 0.47, "Si": 0.0, "Hf": 0.52, "Sr": 0.01, "Sc": 0.01}, "threshold_shift_V": -1.804, "largest_force_left_eV_per_angstrom": 0.069, "dopants": {"Sc": {"effective_coordination_number": 5.0, "oxygen_bond_angstrom": 2.078, "share_of_its_oxygens_on_Si": 0.61, "share_of_its_oxygens_on_Hf": 0.44}, "Sr": {"effective_coordination_number": 5.74, "oxygen_bond_angstrom": 2.576, "share_of_its_oxygens_on_Si": 0.58, "share_of_its_oxygens_on_Hf": 0.58}}, "Si_O_Si_bridges": 41, "oxygens_on_one_Si": 14, "O_O_bonds": 0}, "structure_from_the_learned_potentials": {"cell_angstrom": [10.5, 10.5, 29.0], "elements": "O O O O O Si O Si O O O O Si O Si O Si O Si O O O O Si O Si Si Si O Si O O O Si O Si Si O Si Si O O Si O O Si O Si O O O O O O O Si Si O O O O Si O O O O O O Si O O Si O Hf O O O O Hf Hf O O Hf O O Hf O O Hf O Hf O O O O O Hf O Hf O O O O O O O Hf O O O Hf Hf Hf O O Hf O Hf Hf O O O Hf Hf Hf O O O O O O Hf Hf Hf O O Hf O O O O O O Hf Sr O O Sr O O Sr Sr O Sc Sc Sc O O O O Sc O", "tags": "000101110101011001100000000101101110000000101101110011000101111110111101122221211211221121212222121122221221211221121212221111222112111211111212111111111111111111", "positions_angstrom": [[1.98, 3.914, 7.961], [7.871, 2.614, 8.078], [5.545, 5.747, 6.582], [4.529, 7.667, 9.89], [4.013, 0.08, 6.002], [1.974, 2.338, 11.325], [3.928, 5.343, 10.577], [0.819, 4.932, 11.678], [9.98, 6.447, 5.201], [9.836, 1.156, 12.702], [4.756, 4.007, 8.35], [6.694, 1.141, 11.728], [0.583, 4.335, 8.69], [6.499, 9.33, 10.308], [2.117, 9.102, 11.808], [0.914, 9.46, 8.94], [7.845, 2.907, 6.463], [10.12, 5.654, 12.431], [2.006, 0.048, 9.504], [8.814, 4.104, 5.942], [8.344, 1.584, 5.628], [6.611, 7.559, 8.26], [1.002, 4.284, 5.547], [5.262, 9.753, 6.618], [1.362, 9.98, 6.426], [8.335, 0.04, 6.15], [10.143, 5.045, 6.041], [9.756, 0.112, 11.514], [5.351, 8.254, 5.995], [3.648, 6.282, 15.855], [0.529, 9.525, 11.649], [2.798, 0.661, 8.254], [8.101, 4.892, 16.859], [6.854, 10.019, 11.718], [2.711, 1.962, 12.69], [9.176, 7.733, 5.839], [5.084, 4.227, 6.781], [10.095, 8.07, 7.136], [2.203, 3.553, 6.372], [0.196, 9.522, 7.491], [6.27, 3.27, 6.213], [4.989, 9.603, 8.206], [6.823, 2.734, 11.453], [9.394, 0.018, 7.405], [9.214, 0.819, 10.074], [4.276, 3.93, 9.883], [2.123, 1.965, 6.068], [3.883, 6.875, 11.133], [8.456, 9.631, 11.885], [5.476, 3.271, 10.748], [6.756, 10.362, 6.49], [8.835, 9.25, 5.221], [2.401, 7.537, 11.43], [6.106, 9.418, 12.999], [10.26, 2.956, 8.863], [2.582, 0.539, 6.655], [6.294, 7.138, 6.712], [2.952, 9.872, 10.612], [7.734, 7.048, 6.031], [4.756, 6.907, 12.484], [8.126, 3.088, 10.574], [7.387, 3.924, 14.376], [2.78, 7.007, 14.7], [2.089, 5.206, 12.639], [1.28, 1.209, 10.388], [10.331, 5.324, 7.643], [2.992, 3.036, 10.276], [0.848, 5.149, 10.061], [8.88, 2.278, 9.367], [6.821, 3.567, 12.836], [3.7, 4.014, 5.964], [5.668, 8.529, 9.194], [9.743, 10.15, 16.393], [1.759, 7.283, 22.272], [5.257, 0.6, 23.799], [0.009, 0.913, 21.973], [5.256, 3.407, 23.737], [2.661, 4.881, 19.562], [8.76, 2.033, 22.267], [3.509, 3.124, 19.59], [4.146, 9.726, 18.712], [1.757, 0.6, 23.794], [4.261, 0.174, 16.958], [8.305, 7.696, 17.56], [5.26, 8.66, 23.745], [5.26, 7.284, 22.276], [0.088, 6.504, 16.55], [1.731, 2.178, 20.115], [3.51, 9.948, 23.371], [5.241, 7.329, 20.209], [0.011, 9.95, 23.369], [2.438, 10.27, 16.228], [3.508, 0.914, 21.979], [8.759, 5.847, 23.797], [5.254, 5.846, 23.799], [7.013, 8.692, 21.794], [0.798, 0.681, 17.021], [0.009, 6.166, 21.977], [9.986, 4.552, 16.799], [4.806, 4.286, 18.365], [1.757, 5.846, 23.792], [3.508, 6.167, 21.977], [1.755, 3.407, 23.732], [7.008, 6.168, 21.984], [4.158, 1.662, 15.328], [3.502, 3.436, 21.782], [0.006, 4.696, 23.361], [7.059, 9.952, 19.131], [0.008, 8.687, 21.791], [10.279, 4.779, 18.828], [7.049, 6.526, 16.302], [3.505, 4.697, 23.363], [5.258, 2.032, 22.27], [8.682, 2.092, 19.948], [2.298, 7.589, 19.89], [7.01, 9.95, 23.375], [5.214, 1.997, 20.139], [1.758, 2.032, 22.263], [7.025, 7.966, 19.317], [1.762, 8.658, 23.74], [8.757, 3.408, 23.736], [0.004, 3.438, 21.778], [9.586, 8.216, 15.951], [4.039, 6.228, 18.994], [2.681, 9.492, 19.895], [8.592, 7.284, 20.207], [7.007, 3.441, 21.784], [7.009, 0.918, 21.985], [8.76, 8.659, 23.749], [10.346, 7.817, 14.176], [3.367, 2.045, 17.823], [7.007, 4.697, 23.368], [6.867, 1.335, 19.259], [4.69, 3.193, 16.629], [8.528, 2.825, 14.707], [8.764, 0.601, 23.796], [10.446, 3.026, 19.619], [6.055, 3.677, 15.259], [5.936, 6.758, 17.951], [5.166, 6.68, 15.328], [7.645, 5.511, 14.373], [3.517, 8.69, 21.789], [5.113, 9.539, 15.596], [8.76, 7.286, 22.277], [0.091, 7.138, 19.062], [0.973, 1.544, 15.087], [0.681, 3.268, 11.79], [4.286, 4.433, 13.294], [3.532, 4.646, 15.749], [3.241, 6.823, 17.304], [7.217, 0.205, 15.064], [8.393, 7.233, 12.829], [7.786, 8.121, 15.107], [4.551, 8.326, 14.018], [10.38, 2.659, 13.882], [2.654, 0.78, 14.349], [2.842, 9.479, 13.223], [0.029, 2.503, 17.628], [6.054, 1.513, 17.392], [1.185, 10.111, 18.748], [0.944, 6.16, 14.196], [0.347, 4.363, 14.969]]}, "structure_after_r2SCAN": {"cell_angstrom": [10.5, 10.5, 29.0], "elements": "O O O O O Si O Si O O O O Si O Si O Si O Si O O O O Si O Si Si Si O Si O O O Si O Si Si O Si Si O O Si O O Si O Si O O O O O O O Si Si O O O O Si O O O O O O Si O O Si O Hf O O O O Hf Hf O O Hf O O Hf O O Hf O Hf O O O O O Hf O Hf O O O O O O O Hf O O O Hf Hf Hf O O Hf O Hf Hf O O O Hf Hf Hf O O O O O O Hf Hf Hf O O Hf O O O O O O Hf Sr O O Sr O O Sr Sr O Sc Sc Sc O O O O Sc O", "tags": "000101110101011001100000000101101110000000101101110011000101111110111101122221211211221121212222121122221221211221121212221111222112111211111212111111111111111111", "positions_angstrom": [[1.98, 3.914, 7.961], [7.871, 2.614, 8.078], [5.545, 5.747, 6.582], [4.482, 7.607, 9.811], [4.013, 0.08, 6.002], [1.987, 2.312, 11.315], [3.928, 5.299, 10.566], [0.826, 4.896, 11.674], [9.98, 6.447, 5.201], [9.827, 1.112, 12.661], [4.756, 4.007, 8.35], [6.686, 1.076, 11.65], [0.583, 4.335, 8.69], [6.462, 9.248, 10.331], [2.122, 9.047, 11.778], [0.914, 9.46, 8.94], [7.845, 2.907, 6.463], [10.119, 5.598, 12.428], [2.015, 0.032, 9.506], [8.814, 4.104, 5.942], [8.344, 1.584, 5.628], [6.611, 7.559, 8.26], [1.002, 4.284, 5.547], [5.262, 9.753, 6.618], [1.362, 9.98, 6.426], [8.335, 0.04, 6.15], [10.143, 5.045, 6.041], [9.761, 0.067, 11.48], [5.351, 8.254, 5.995], [3.647, 6.179, 15.789], [0.542, 9.49, 11.626], [2.798, 0.661, 8.254], [8.094, 4.776, 16.797], [6.864, 9.961, 11.715], [2.724, 1.924, 12.671], [9.176, 7.733, 5.839], [5.084, 4.227, 6.781], [10.095, 8.07, 7.136], [2.203, 3.553, 6.372], [0.196, 9.522, 7.491], [6.27, 3.27, 6.213], [4.989, 9.603, 8.206], [6.825, 2.672, 11.443], [9.394, 0.018, 7.405], [9.229, 0.792, 10.037], [4.285, 3.893, 9.881], [2.123, 1.965, 6.068], [3.872, 6.836, 11.093], [8.468, 9.575, 11.822], [5.491, 3.236, 10.734], [6.756, 10.362, 6.49], [8.835, 9.25, 5.221], [2.387, 7.489, 11.376], [6.15, 9.374, 13.016], [10.26, 2.956, 8.863], [2.582, 0.539, 6.655], [6.294, 7.138, 6.712], [2.962, 9.832, 10.592], [7.734, 7.048, 6.031], [4.773, 6.889, 12.42], [8.132, 3.058, 10.579], [7.383, 3.828, 14.387], [2.782, 6.92, 14.645], [2.104, 5.163, 12.616], [1.287, 1.185, 10.383], [10.331, 5.324, 7.643], [3.002, 2.996, 10.256], [0.861, 5.137, 10.056], [8.886, 2.263, 9.366], [6.809, 3.44, 12.856], [3.7, 4.014, 5.964], [5.637, 8.502, 9.189], [9.716, 10.069, 16.324], [1.619, 7.024, 22.189], [5.117, 0.341, 23.716], [-0.131, 0.655, 21.89], [5.116, 3.148, 23.654], [2.53, 4.666, 19.451], [8.62, 1.774, 22.184], [3.372, 2.914, 19.518], [4.071, 9.511, 18.653], [1.617, 0.342, 23.712], [4.217, 0.022, 16.937], [8.248, 7.586, 17.525], [5.12, 8.401, 23.662], [5.12, 7.025, 22.193], [0.041, 6.386, 16.511], [1.596, 1.97, 20.029], [3.37, 9.69, 23.288], [5.119, 7.105, 20.135], [-0.129, 9.692, 23.286], [2.424, 10.142, 16.139], [3.368, 0.656, 21.896], [8.619, 5.589, 23.714], [5.114, 5.588, 23.716], [6.873, 8.433, 21.711], [0.792, 0.569, 16.959], [-0.131, 5.908, 21.894], [9.968, 4.418, 16.759], [4.726, 4.086, 18.351], [1.617, 5.588, 23.71], [3.368, 5.908, 21.894], [1.615, 3.148, 23.649], [6.868, 5.909, 21.901], [4.179, 1.531, 15.28], [3.362, 3.178, 21.699], [-0.134, 4.437, 23.278], [6.971, 9.771, 19.07], [-0.132, 8.428, 21.708], [10.183, 4.619, 18.785], [7.034, 6.408, 16.266], [3.365, 4.438, 23.28], [5.118, 1.774, 22.187], [8.578, 1.887, 19.878], [2.204, 7.377, 19.78], [6.87, 9.691, 23.292], [5.054, 1.741, 20.068], [1.618, 1.773, 22.18], [6.901, 7.773, 19.27], [1.622, 8.399, 23.658], [8.618, 3.15, 23.653], [-0.136, 3.179, 21.696], [9.563, 8.121, 15.93], [3.932, 6.016, 18.92], [2.6, 9.274, 19.825], [8.438, 7.022, 20.136], [6.867, 3.182, 21.701], [6.869, 0.659, 21.902], [8.62, 8.4, 23.666], [10.34, 7.751, 14.162], [3.254, 1.878, 17.72], [6.867, 4.439, 23.285], [6.762, 1.14, 19.256], [4.646, 3.053, 16.587], [8.546, 2.753, 14.718], [8.624, 0.342, 23.713], [10.324, 2.858, 19.556], [6.058, 3.583, 15.277], [5.874, 6.559, 17.881], [5.159, 6.584, 15.252], [7.628, 5.416, 14.324], [3.378, 8.432, 21.706], [5.117, 9.424, 15.584], [8.62, 7.028, 22.194], [-0.052, 6.992, 19.023], [0.985, 1.46, 15.05], [0.689, 3.235, 11.767], [4.312, 4.394, 13.269], [3.54, 4.542, 15.685], [3.206, 6.689, 17.234], [7.222, 0.135, 15.15], [8.369, 7.176, 12.815], [7.782, 8.023, 15.076], [4.572, 8.252, 13.999], [10.396, 2.589, 13.864], [2.664, 0.69, 14.31], [2.868, 9.398, 13.182], [-0.036, 2.362, 17.558], [5.988, 1.364, 17.37], [1.14, 9.93, 18.65], [0.927, 6.089, 14.2], [0.375, 4.266, 14.934]]}, "run_times": ["melt and quench of 2 cells with the learned potential PET-MAD, 64 runs (162 atoms): 1,805 to 4,701 s each on 4 vCPUs (AMD EPYC, Intel Xeon).", "r²SCAN relaxation, 128 runs (162 atoms): 118 to 1,779 s each on 16 vCPUs (AMD EPYC, Intel Xeon).", "HSE06 single point, 4 runs (162 atoms): 430 to 992 s each on 16 vCPUs (AMD EPYC, Intel Xeon)."]}